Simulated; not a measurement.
{"formula": "Ga2NpF6", "space_group": "P-3m1", "property": "effective masses", "method": {"name": "r²SCAN+rVV10 without spin–orbit coupling or phonons, as the bare bands' conductivity masses, averaged over each edge's carriers at 300 K", "program": "The DFT code and BoltzTraP2 26.3.1", "known_error": "We have no test on magnets or on bands as narrow as its electrons', whose masses depend strongly on the functional, and whose real carriers often hop as small polarons."}, "notes": ["A carrier's mass is the harmonic mean over directions.", "The distance to the next band is the least at one k-point, among the states within 0.1 eV of the edge.", "The moments are held in their order, which a real crystal may have lost at 300 K. Another order, even of nearly the same energy, can halve or double a heavy mass.", "Values are capped at 50 mₑ. A heavier mass is only rough, and the interpolation's noise can make it far too light.", "In reality an actinide's 5f bands are much changed by spin–orbit coupling and by correlation, which are left out, so the figures for any edge that is made of them are only a rough guide.", "The remaining notes are on the crystal's structure and ground state.", "A partly filled 5f shell has several states in r²SCAN, and a calculation can end in one that is up to 0.1 eV per atom above the lowest, with another gap and another ranking of the magnetic orders.", "The ground state's moments on neptunium are the spins alone, without the orbital moments that spin–orbit coupling brings. The real moments on neptunium, and their order, may be quite different, or they may vanish.", "r²SCAN puts the filled 5f levels of neptunium too high and the empty ones too low, so the real gap may be much wider than r²SCAN's, as it was by 1.5 to 2 eV in our tests of three dioxides. Spin–orbit coupling, which is left out, splits the 5f bands of neptunium, and may change the band gap markedly.", "r²SCAN+rVV10 can choose the wrong magnetic order, or give one to a crystal that really has none."], "caution": "Some of these results are doubtful; see the notes after them.", "values": {"electron_mass_mₑ": "over 50", "electron_masses_by_direction_mₑ": {"in the ab plane": "over 50", "along c": "over 50"}, "electron_density_of_states_mass_mₑ": 27, "effective_density_of_conduction_states_at_300_K_per_cm3": 3.5e+21, "distance_to_the_next_conduction_band_of_its_spin_eV": 0.09, "hole_mass_mₑ": 1.1, "hole_masses_by_direction_mₑ": {"in the ab plane": 0.77, "along c": 5.0}, "hole_density_of_states_mass_mₑ": 1.2, "effective_density_of_valence_states_at_300_K_per_cm3": 3.3e+19, "distance_to_the_next_valence_band_of_its_spin_eV": 0.07}, "structure": {"cell": {"a": 5.827, "c": 6.071}, "sites": [["Ga", "2d", "1/3", "2/3", 0.4324], ["Np", "1a", 0, 0, 0], ["F", "6i", 0.1744, 0.8256, 0.2101]], "relaxed_in": "r²SCAN+rVV10", "starting_structure": "a calculated one from the Alexandria database"}, "ground_state": {"method": "r²SCAN+rVV10", "program": "dft", "energy_above_hull_meV_per_atom": 288, "magnetic_order": "antiferromagnetic"}, "notes_on_the_results": {"notes": ["Electrons: 360 mₑ in the ab plane and over 89000 along c, with a harmonic mean of 530. Their density-of-states mass, with all bands and valleys, is 26.8 mₑ. At the edge's own wavevector, the next band of its spin lies 0.26 eV higher. Among the states within 0.1 eV of the edge, that vertical distance falls to about 0.09 eV.", "The gap of these bands, 1.07 eV, is well under HSE06's, 1.84, so their edges may be other states than the real ones, or have other shapes.", "The magnetic cell is twice as large as the crystal's primitive cell. That folds the bands, so the next band can be the same one, brought from another wavevector."]}, "run_times": {"this_property": ["r²SCAN+rVV10 single point with band energies, 5 runs (18 atoms, 144 k-points, spin-polarised): from 20 s (bands at 28 k-points) to 79 s (bands at 320 k-points) on 16 vCPUs, summing to 3.5 min.", "BoltzTraP2, band interpolation and Boltzmann transport (18 atoms, 14 bands, 100 irreducible k-points): 6 s on 4 vCPUs (AMD EPYC).", "Together these used 57 vCPU-minutes."]}}